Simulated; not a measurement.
{"formula": "BaPbIn2Br6", "space_group": "R3", "property": "band gap", "method": {"name": "HSE06, without phonons or spin–orbit coupling, but for the values that name the coupling", "program": "dft", "known_error": "In our tests on ten halides of Tl or Pb, HSE06 without spin–orbit coupling missed the measured gap by 0.3 eV on average, either way."}, "notes": ["The change that spin–orbit coupling makes to the gap is from HSE06 made self-consistent with it.", "In our tests on five halides of Tl or Pb, HSE06's gap with the coupling was 0.4 to 1.0 eV narrower than the measured one.", "Coordinates of k are in the reciprocal axes of the conventional cell."], "caution": "The crystal's structure or ground state is in some doubt; see the notes after the results.", "values": {"band_gap_eV": 2.81, "gap_type": "direct", "valence_top_at": "zone-boundary point k = (0, 0, 1.5)", "conduction_bottom_at": "zone-boundary point k = (0, 0, 1.5)", "least_direct_gap_eV": 2.81, "band_gap_with_spin_orbit_eV": 2.51, "gap_type_with_spin_orbit": "indirect, but nearly direct", "least_direct_gap_with_spin_orbit_eV": 2.53}, "structure": {"cell": {"a": 8.561, "c": 16.501}, "sites": [["Ba", "3a", 0, 0, 0], ["Pb", "3a", 0, 0, 0.4863], ["In", "3a", 0, 0, 0.2341], ["In", "3a", 0, 0, 0.7345], ["Br", "9b", 0.0746, 0.6902, 0.5294], ["Br", "9b", 0.0847, 0.4048, 0.0295]], "relaxed_in": "r²SCAN+rVV10", "starting_structure": "a calculated one from the Alexandria database"}, "ground_state": {"method": "r²SCAN+rVV10", "program": "dft", "energy_above_hull_meV_per_atom": 91, "band_gap_eV": 2.38, "band_gap_with_spin_orbit_eV": 2.09, "magnetic_order": "none"}, "notes_on_the_results": {"notes": ["The remaining notes are on the crystal's structure and ground state.", "The crystal's relaxation moved far from the starting structure."]}, "run_times": {"this_property": ["HSE06 single point with band energies, 2 runs (10 atoms, bands at 3 k-points): 17 s (3×3×3 k-mesh) and 28 s (16 k-points) on 16 vCPUs (Intel Xeon).", "HSE06+SOC single point with band energies (10 atoms, 16 k-points, bands at 3 k-points): 2.7 min on 16 vCPUs (Intel Xeon).", "Together these used 55 vCPU-minutes."]}}